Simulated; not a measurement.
{"property": "binding of a point defect to a dislocation", "host": "Si", "host_structure": "diamond-cubic", "dislocation": "30° Shockley partial", "burgers_vector": "1/6⟨112⟩, 2.22 Å long", "line": "⟨110⟩", "glide_plane": "{111}", "form": "glide set, with its core atoms paired along the line", "defect": "interstitial Na", "series": ["Interstitials at the 30° Shockley partial in Si, by defect", "Interstitial Na at the dislocations of Si, by dislocation", "Interstitial Na at the 30° Shockley partial in diamond-cubic elements, by host"], "definition": "The defect's energy in the perfect crystal less that at its best place found at the core, each over the same cell without it, so that a positive value means attraction. The defect is defined by the atoms added and removed, and may take any shape. The main value has the Fermi level at the middle of each method's own gap, and on each side the charge that HSE06 makes stable there, among those found. The cores' own bands keep their filling.", "cell": "A periodic cell of 576 atoms, 15.4 Å long along the line, has two straight dislocations of opposite sign, joined by a ribbon of intrinsic stacking fault. Each lies 18 Å from the nearest other, and the cell was strained to cancel its mean stress, except along the line. One dislocation takes the defect.", "method": "Plane-wave PAW DFT in our DFT code, at 0 K, with no vibrations or spin–orbit coupling. Every run has a cutoff of 330 eV (the middle of its fade, and below the program's default for many elements) and Gaussian smearing of 0.01 eV. r²SCAN relaxed the structures, at its own lattice. The values in HSE06 and a dielectric-dependent r²SCAN hybrid (8.5% exact exchange, which is 1/ε∞ in r²SCAN) are single points on those. Each supercell's energy follows our DFT code's search for lower electronic states, magnetic ones included. The reference is a perfect supercell of 576 atoms with the same length along the line. Forces are under 0.02 eV/Å, at the k-point (¼, ¼, ¼). Charged cells have Kumagai and Oba's correction, with r²SCAN's static permittivity (a mean of 11.7), and the two cells are aligned by the potential at the atoms farthest from the cores. A charge counts only where our own test finds its carriers bound to the defect, and not spread through the cell or along a core. A carrier that only a hybrid's own relaxation would trap is missed.", "search": "At the core the learned potential PET-MAD made 96 relaxations, from unlike hollows and other places and from random leaps. At each charge of the main search another learned potential relaxed 76 starts. In 32 more in all, the interstitial had changed places with a near atom. DFT relaxed 5 structures: the lowest of those, and at other charges its own lowest. The perfect crystal was searched likewise, with 2 in DFT.", "known_errors": "This kind of calculation missed its small check against measurements. In Si, r²SCAN binds neutral O 44% and neutral B 90% more strongly than measured, and neutral Au 53% more weakly, though measurements average over sites. A weaker check of sites, mostly against images of nitride alloys, passed with 9 of 10: in eight cases in GaN, AlN and diamond (four from one experiment) r²SCAN puts the solute on the observed side of the core, as its size alone would, and in GaN it picks the dislocation that gathers more Al, but not the one that gathers more Mg. Binding energies in other hosts, and the charge levels, are unchecked. In 15 repeats, a cell with 1.8 times the atoms changed r²SCAN's binding by 0.025 eV (3%) on average, and by up to 0.08 eV (20%) for a charged dopant in GaAs. In 5, a longer line changed it by 0.016 eV (1%) on average. In 29 random cases, two searches from different seeds, one twice as wide and neither with exchanges of atoms, gave main values within 0.05 eV in 25. For a vacancy and an interstitial in SiC they differed by 0.6 and 0.7 eV (19 and 66%). In 6 cases the energy at some charge differed by over 0.1 eV, so the other charges and the levels are less sure. On 67 bindings in 14 semiconductors, r²SCAN in VASP differed by 0.024 eV (2%) on average, and at most by 0.18 eV (43%), for Cu in InP. That leaves out five in which VASP ended in another spin state, and those in which it gave no value. In 58 tests of r²SCAN, PBEsol and RPBE on small cells, these settings gave forces within 0.5% of those at 600 eV with the default cores.", "charge": {"at_the_core": 1, "in_the_perfect_crystal": 1}, "binding_energy_eV": {"r²SCAN": 1.76, "HSE06": 1.74, "dielectric-dependent r²SCAN hybrid": 1.75}, "agreement": "All find attraction. They span 0.02 eV, or 1% of their mean size.", "by_charge": {"+1": {"r²SCAN at the core": "11 Si at 2.75–3.27 Å, 0.0 μB", "r²SCAN in the perfect crystal": "10 Si at 2.51–2.78 Å, 0.0 μB", "binding_eV": {"r²SCAN": 1.76, "HSE06": 1.74}}, "0": {"r²SCAN at the core": "leaves electrons in a band", "r²SCAN in the perfect crystal": "leaves electrons in a band"}}, "charge_levels": {"about": "Transitions between the charges that count, in eV above the perfect crystal's valence edge, so with no shallow, hydrogen-like ones. HSE06 has only the charges that r²SCAN makes stable in or near its gap, at the core or in the crystal. The core's are given only within the window in which the clean core stays neutral, as judged by the clean array's bands and by opening a bond to trap two carriers.", "r²SCAN": {"crystal's_gap": 0.77, "in_the_perfect_crystal": "none found", "window": [0.14, 0.73], "at_the_core": "none found", "binding_eV_with_the_Fermi_level_at_the_window's_ends": [1.76, 1.76]}, "HSE06": {"crystal's_gap": 1.15, "in_the_perfect_crystal": "none found", "window": [0.16, 1.11], "at_the_core": "none found", "binding_eV_with_the_Fermi_level_at_the_window's_ends": [1.74, 1.74]}}, "by_place": {"about": "r²SCAN's binding at each unlike place that it relaxed, with the charge +1 there and in the perfect crystal.", "columns": ["x from the core's middle (Å)", "y", "the clean site's volume (% over the crystal's)", "nearest atoms", "binding (eV)"], "rows": [[0.0, 0.9, 3.1, "11 Si at 2.75–3.27 Å", 1.76], [4.1, -1.4, 3.0, "12 Si at 2.57–3.12 Å", 0.72], [0.5, -1.4, 4.2, "10 Si at 2.57–3.08 Å", 0.65]]}, "structures_in_r²SCAN": {"about": "Of the main states. Atoms are given in Å from the guest, with z along the line, and at the core y normal to {111}. The crystal's nearest neighbours are 2.36 Å apart. An interstitial's clean site is the six nearest atoms of the clean cell. A Löwdin charge depends on its basis, and suits only a comparison of the two places.", "clean_core": {"period_ang": 7.7, "in_7.70_ang_of_line": {"rings_of_3_4_5_or_7_atoms": {"5": 3}, "atoms_without_their_four_usual_neighbours": {}}, "shortest_and_longest_bonds_ang": {"Si–Si": [2.31, 2.46]}, "least_and_greatest_bond_angle_deg": [90, 126]}, "at_the_core": {"ang_from_the_core's_middle": 0.9, "side": "the extra half-plane's (compressed)", "clean_site's_Voronoi_volume_percent_over_the_crystal's": 3.1, "electron's_potential_energy_at_the_clean_site_over_the_far_atoms'_eV": 0.01, "nearest_atoms": "11 Si at 2.75–3.27 Å", "host_atoms_that_moved_over_0.3_bonds": 0, "Lowdin_charge_e": 0.77, "moment_added_to_the_cell_muB": 0.0, "charge_correction_eV": 0.07, "atoms": ["Na 0.00 0.00 0.00", "Si 0.01 -0.05 2.75", "Si -0.01 -0.05 -2.75", "Si 1.98 -1.07 1.73", "Si -1.99 -1.05 -1.74", "Si 0.01 2.22 -2.02", "Si 0.00 2.23 2.04", "Si 3.05 -0.25 -0.28", "Si -1.06 2.89 0.04", "Si -3.08 -0.25 0.27", "Si -2.06 -1.03 2.30", "Si 2.05 -1.06 -2.32", "Si -3.25 2.10 0.20", "Si 3.25 2.12 -0.17", "Si 1.70 -3.39 1.20", "Si -1.77 -3.37 -1.23", "Si 2.21 2.95 1.80", "Si -0.58 -4.10 0.80"]}, "in_the_perfect_crystal": {"nearest_atoms": "10 Si at 2.51–2.78 Å", "host_atoms_that_moved_over_0.3_bonds": 0, "Lowdin_charge_e": 0.76, "moment_added_to_the_cell_muB": 0.0, "charge_correction_eV": 0.07, "atoms": ["Na 0.00 0.00 0.00", "Si 1.18 -0.84 -2.04", "Si 1.18 -0.84 2.04", "Si 0.00 2.51 0.00", "Si -2.36 -0.84 0.00", "Si -2.27 1.60 0.00", "Si 1.14 1.60 -1.96", "Si -1.13 -1.61 -1.96", "Si 1.14 1.60 1.96", "Si -1.13 -1.61 1.96", "Si 2.27 -1.61 0.00"]}}, "run_times": ["r²SCAN relaxation of the host alone in the dipole's cell, with a search for lower electronic states, in our DFT code (576 atoms): 293 s on 32 vCPUs (AMD EPYC).", "a search of a defect's sites and shapes, with the learned potential PET-MAD, 2 runs (576 atoms): 297 to 329 s each on 16 vCPUs (AMD EPYC).", "r²SCAN relaxation of the defect in the dipole's cell, with a search for lower electronic states, in our DFT code, 5 runs (577 atoms): 26 to 55 s each on one H100.", "relaxations with a learned potential, and not DFT, 10 runs (577 atoms): 3 to 15 s each on one shared H100.", "HSE06 single point of the defect in the dipole's cell, with a search for lower electronic states, in our DFT code (577 atoms): 47 s on one H100.", "HSE06 single point of the host alone in the dipole's cell, with a search for lower electronic states, in our DFT code (576 atoms): 46 s on one H100.", "r²SCAN relaxation of carriers that the clean core traps, in the dipole's cell, with a search for lower electronic states, in our DFT code, 2 runs (576 atoms): 335 to 360 s each on 32 vCPUs (AMD EPYC).", "dielectric-dependent r²SCAN hybrid single point of the defect in the dipole's cell, with a search for lower electronic states, in our DFT code (577 atoms): 60 s on one H100.", "dielectric-dependent r²SCAN hybrid single point of the host alone in the dipole's cell, with a search for lower electronic states, in our DFT code (576 atoms): 57 s on one H200.", "r²SCAN relaxation of the host alone in the perfect supercell, with a search for lower electronic states, in our DFT code (576 atoms): 321 s on 32 vCPUs (AMD EPYC).", "r²SCAN relaxation of the defect in the perfect supercell, with a search for lower electronic states, in our DFT code, 2 runs (577 atoms): 25 to 33 s each on one H100.", "HSE06 single point of the defect in the perfect supercell, with a search for lower electronic states, in our DFT code (577 atoms): 47 s on one H100.", "HSE06 single point of the host alone in the perfect supercell, with a search for lower electronic states, in our DFT code (576 atoms): 47 s on one H100.", "dielectric-dependent r²SCAN hybrid single point of the defect in the perfect supercell, with a search for lower electronic states, in our DFT code (577 atoms): 60 s on one H100.", "dielectric-dependent r²SCAN hybrid single point of the host alone in the perfect supercell, with a search for lower electronic states, in our DFT code (576 atoms): 56 s on one H200."]}